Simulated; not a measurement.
{"title": "Sc dissolved in Ni₃Si", "series": ["Guests in Ni₃Si, on the Ni site", "Guests in Ni₃Si, on the Si site", "Sc in silicides, on a metal's site", "Sc in silicides, on a non-metal's site"], "method": "Plane-wave PAW DFT in our DFT code, in a neutral periodic cell of the ideal crystal, of fixed size, at 0 K, with no zero-point energy or spin–orbit coupling. The learned potential PET-MAD-S 1.6 proposed starting structures, and gives none of the values. r²SCAN relaxed them with quicker settings: a 2×2×2 k-mesh, a smearing of 0.2 eV, coarser grids, larger cores for a host's late metals, and plane waves that fade out around 390 eV. r²SCAN's energies are single points at those structures, on a 7×7×7 mesh (interpolated from a coarser one) with that cutoff at 510 eV and a search for lower electronic and magnetic states, and are extrapolated from a smearing of 0.1 eV to none. PBEsol, RPBE and optB86b-vdW gave single points on the coarse mesh, with spin only where r²SCAN has moments and with those structures stretched to each one's own lattice, and take r²SCAN's correction for the mesh.", "definitions": "A solution energy is that of putting one guest atom in the crystal, and is positive where that costs energy. The guest comes from hexagonal close-packed Sc. A removed host atom goes to a reservoir at either of two limits. Each is where the host meets that pure element (face-centred cubic Ni; diamond-cubic Si) or, if that comes first, where the other element's vacancies cost nothing. Each method has its own limits, which are named as in r²SCAN. These are outer bounds, which ignore antisites, the host's other compounds and any that the guest would form. A relaxation volume is by how much the defect would swell a free crystal, from the cell's pressure. The strain energy is roughly what that swelling would take off the solution energy, and hasn't been taken off. A route's highest saddle includes the making of any vacancy, and so is its activation energy in equilibrium, along its easiest direction. Routes and sites that aren't listed aren't compared, and may be lower.", "known_errors": "These solution energies haven't been checked against measurements. In compounds, activation energies were on average 51% off the measured ones, and 9 of 10 were too high. That misses our mark for the values. In tests, a final mesh 1.6 times as dense moved 9 solution energies by 0.03 eV on average (0.9% of their size, and 0.06 eV at most). Cells of twice the size moved 15 solution energies by 0.05 eV on average (1.4% of their size, and 0.19 eV at most). VASP in our DFT code's place moved 9 solution energies by 0.01 eV on average (0.3% of their size, and 0.03 eV at most).", "doubts": ["Some of these results are doubtful; see the notes after them."], "host": {"name": "Ni₃Si", "structure": "Cu₃Au type", "space_group": "Pm-3m (221)", "r²SCAN lattice constants, Å": [3.464, 3.464, 3.464], "r²SCAN bulk modulus, GPa": 240, "supercell": "108 sites, at least 10.39 Å from their images", "formation energy, eV per atom": {"r²SCAN": -0.43, "PBEsol": -0.53, "RPBE": -0.43, "optB86b-vdW": -0.45}, "r²SCAN mean Bader charges, e": {"Ni": -0.16, "Si": 0.47}, "r²SCAN chemical potentials, in eV from the pure elements'": {"Ni-rich": {"Ni": 0.0, "Si": -1.74}, "Si-rich": {"Ni": -0.58, "Si": 0.0}}}, "sites": {"on the Ni site": {"solution energy, eV": {"against pure Ni": {"r²SCAN": 0.5, "PBEsol": 0.49, "RPBE": 0.34, "optB86b-vdW": 0.24}, "Ni-rich": {"r²SCAN": 0.5, "PBEsol": 0.49, "RPBE": 0.34, "optB86b-vdW": 0.24}, "Si-rich": {"r²SCAN": -0.08, "PBEsol": -0.22, "RPBE": -0.23, "optB86b-vdW": -0.36}}, "agreement": "r²SCAN, PBEsol, RPBE and optB86b-vdW put its value against pure Ni from 0.24 to 0.50 eV, a spread of 52% of r²SCAN's value.", "in r²SCAN": {"guest's nearest atoms' distances, Å": {"Ni": [2.5, 2.51, 2.51, 2.51, 2.51, 2.51, 2.51, 2.51], "Si": [2.65, 2.65, 2.66, 2.66]}, "guest's Bader charge, e": 1.45, "guest's Bader volume, Å³": 8.6, "guest's moment, μB": 0.0, "relaxation volume, Å³": 10.5, "those distances in the perfect crystal, Å": {"Si": [2.45, 2.45, 2.45, 2.45], "Ni": [2.45, 2.45, 2.45, 2.45, 2.45, 2.45, 2.45, 2.45]}, "guest's distance from the site, Å": 0.0, "largest move of a host atom, Å": 0.21, "strain energy of the fixed cell, eV": 0.07, "atoms around the guest (x y z from it, Å)": "Ni 0.00 1.77 1.77; Ni 0.00 1.77 -1.77; Ni -1.77 0.00 -1.77; Ni 0.00 -1.77 1.77; Ni 1.77 0.00 -1.77; Ni 1.77 0.00 1.77; Ni 0.00 -1.78 -1.77; Ni -1.77 0.00 1.77; Si 1.88 1.88 0.00; Si -1.88 1.88 0.00; Si 1.88 -1.88 0.00; Si -1.88 -1.88 0.00; Ni 0.00 3.42 0.00; Ni -3.42 0.00 0.00; Ni 3.42 0.00 0.00; Ni 0.00 -3.42 0.00; Ni 0.00 0.00 -3.46; Ni 0.00 0.00 3.46"}}, "on the Si site": {"solution energy, eV": {"against pure Si": {"r²SCAN": 0.67, "PBEsol": 0.83, "RPBE": 0.54, "optB86b-vdW": 0.41}, "Ni-rich": {"r²SCAN": -1.07, "PBEsol": -1.29, "RPBE": -1.16, "optB86b-vdW": -1.39}, "Si-rich": {"r²SCAN": 0.67, "PBEsol": 0.83, "RPBE": 0.54, "optB86b-vdW": 0.41}}, "agreement": "r²SCAN, PBEsol, RPBE and optB86b-vdW put its value against pure Si from 0.41 to 0.83 eV, a spread of 63% of r²SCAN's value.", "in r²SCAN": {"guest's nearest atoms' distances, Å": {"Ni": [2.53, 2.53, 2.53, 2.53, 2.53, 2.53, 2.53, 2.54, 2.54, 2.54, 2.54, 2.54]}, "guest's Bader charge, e": 1.47, "guest's Bader volume, Å³": 8.8, "guest's moment, μB": -0.03, "relaxation volume, Å³": 7.4, "those distances in the perfect crystal, Å": {"Ni": [2.45, 2.45, 2.45, 2.45, 2.45, 2.45, 2.45, 2.45, 2.45, 2.45, 2.45, 2.45]}, "guest's distance from the site, Å": 0.0, "largest move of a host atom, Å": 0.09, "strain energy of the fixed cell, eV": 0.04, "atoms around the guest (x y z from it, Å)": "Ni -1.79 -1.79 0.00; Ni -1.79 0.00 1.79; Ni -1.79 0.00 -1.79; Ni 0.00 -1.79 -1.79; Ni 0.00 -1.79 1.79; Ni -1.79 1.79 0.00; Ni 0.00 1.79 1.79; Ni 0.00 1.79 -1.79; Ni 1.79 -1.79 0.00; Ni 1.79 1.79 0.00; Ni 1.79 0.00 1.79; Ni 1.79 0.00 -1.79; Si -3.42 0.00 0.00; Si 0.00 -3.42 0.00; Si 0.00 0.00 3.42; Si 0.00 0.00 -3.42; Si 0.00 3.42 0.00; Si 3.42 0.00 0.00"}}}, "compared": {"Ni-rich": {"lowest of these sites": {"r²SCAN": "Si site", "PBEsol": "Si site", "RPBE": "Si site", "optB86b-vdW": "Si site"}, "each route's highest saddle over the guest on its lowest site, eV": {"by Ni vacancies": {"r²SCAN": 3.97, "PBEsol": 4.31, "RPBE": 3.56, "optB86b-vdW": 3.92}}}, "Si-rich": {"lowest of these sites": {"r²SCAN": "Ni site", "PBEsol": "Ni site", "RPBE": "Ni site", "optB86b-vdW": "Ni site"}, "each route's highest saddle over the guest on its lowest site, eV": {"by Ni vacancies": {"r²SCAN": 1.82, "PBEsol": 1.83, "RPBE": 1.49, "optB86b-vdW": 1.68}}}}, "notes_on_the_results": {"doubts": ["The route by Ni vacancies has doubts, which its own record lists."]}, "run_times": ["r²SCAN relaxation of the perfect supercell, in our DFT code (108 atoms): 38 s on 16 vCPUs (AMD EPYC).", "r²SCAN single points at the full cutoff, on the fine mesh with a search for lower electronic states, and on the coarse mesh, in our DFT code, 3 runs (108 atoms): 44 to 80 s each on one H100.", "single points in PBEsol, RPBE, optB86b-vdW, in our DFT code, 3 runs (108 atoms): 10 to 28 s each on one H100.", "relaxations of a reference crystal or molecule in each functional, in our DFT code, 8 runs (1 to 8 atoms): 6 to 20 s each on 8 vCPUs (AMD EPYC).", "a search for single sites' forms with the learned potential PET-MAD-S 1.6, which only proposes structures, 2 runs (108 atoms): 87 to 100 s each on 4 vCPUs (AMD EPYC).", "r²SCAN relaxations of one site, in our DFT code, 2 runs (108 atoms): 58 to 66 s each on 8 vCPUs (AMD EPYC 9755)."]}